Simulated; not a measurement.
{"formula": "YNi2Ge", "space_group": "Pnma", "property": "Bader charges", "method": {"name": "r²SCAN, with Bader's analysis of the density", "program": "our DFT code", "known_error": "In our tests on over 100 crystals, our DFT code's and VASP's mean charges of an element differed by 0.01 e in the median, and by about 0.3 e at most, in perchlorates, where our DFT code's match a calculation with all the electrons."}, "notes": ["A Bader charge is not an oxidation state: in a salt it's usually smaller, and in an alloy it also counts how the atoms share the space.", "Our own script averages the atoms' charges, and gives any maximum of the density on a bond between two like atoms of a non-metal or metalloid to those atoms.", "Electrons between the atoms, as in an electride, count as an atom's unless the density has a maximum there."], "values": {"mean_charges_e": {"Y": 1.66, "Ni": -0.57, "Ge": -0.51}, "mean_basin_volumes_Å3": {"Y": 14.8, "Ni": 15.4, "Ge": 17.2}}, "structure": {"cell": {"a": 7.124, "b": 6.433, "c": 5.483}, "sites": [["Y", "4c", 0.0319, 0.25, 0.1547], ["Ni", "8d", 0.1715, 0.0582, 0.5844], ["Ge", "4c", 0.375, 0.25, 0.8457]], "relaxed_in": "r²SCAN", "starting_structure": "a calculated one from the Alexandria database"}, "ground_state": {"method": "r²SCAN", "program": "our DFT code", "energy_above_hull_meV_per_atom": 39, "magnetic_order": "none"}, "run_times": {"this_property": ["Our DFT code, r²SCAN single point with Bader charges (16 atoms, 360 k-points): 31 s on 16 vCPUs (Intel Xeon)."]}}